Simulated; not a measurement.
{"formula": "LaCeO2Br2", "space_group": "P4mm", "property": "magnetic ground state among collinear orders", "method": {"name": "r²SCAN+rVV10", "program": "dft", "known_error": "On compounds of Ce, Yb and the actinides in our tests, it told rightly whether a magnet has a net moment or is an antiferromagnet in 29 of 41, and gave moments to 30 of 43 that have no magnetic order."}, "notes": ["The moments are spins alone, and a site's is that within a sphere whose radius is about 0.4 of its atom's shortest bond.", "r²SCAN leaves the 4f electron of trivalent Ce at the Fermi level, which can make an insulator a metal. A partly filled 4f shell has several states in r²SCAN, and a calculation can end in one that is up to 0.1 eV per atom above the lowest.", "Beside the open 4f shell of trivalent Ce, Eu or Yb, the gap in r²SCAN+rVV10 usually opens at the 4f levels, and was 4 to 8 times too narrow in our tests on five oxides.", "The moment on Ce is the spin alone, without the orbital moment, which opposes the spin and is usually larger."], "caution": "Some of these results are doubtful; see the notes after them.", "values": {"magnetic_order": "antiferromagnetic", "kind_of_order_is_decided_in_this_method": true, "net_moment_μB_per_formula_unit": 0.0, "site_moments_μB": {"Ce": [0.94, -0.94]}, "list_of_orders_from_another_structure_or_filling": [{"order": "the ground state's order (spins opposed in half of the Ce–Ce pairs at 4.12 Å and none at 7.40 Å)", "energy_meV_per_magnetic_atom": -290}, {"order": "spins opposed in half of the Ce–Ce pairs at 4.12 Å and all at 7.40 Å", "energy_meV_per_magnetic_atom": -290}, {"order": "spins opposed in all of the Ce–Ce pairs at 4.12 Å and all at 7.40 Å", "energy_meV_per_magnetic_atom": -49}, {"order": "spins opposed in all of the Ce–Ce pairs at 4.12 Å and none at 7.40 Å", "energy_meV_per_magnetic_atom": -49}, {"order": "parallel spins", "energy_meV_per_magnetic_atom": 0}]}, "structure": {"cell": {"a": 4.122, "c": 7.399}, "sites": [["La", "1a", 0, 0, 0], ["Ce", "1b", 0.5, 0.5, 0.321], ["O", "2c", 0.5, 0, 0.1637], ["Br", "1a", 0, 0, 0.5226], ["Br", "1b", 0.5, 0.5, 0.7992]], "relaxed_in": "r²SCAN+rVV10", "starting_structure": "a calculated one from the Open Quantum Materials Database"}, "ground_state": {"method": "r²SCAN+rVV10", "program": "dft", "energy_above_hull_meV_per_atom": 1}, "notes_on_the_results": {"notes": ["By their coarse meshes of k-points, the list's energies can be several meV off.", "The crystal's strongest bonds, judged by their lengths, formed layers before its relaxation, and now form a three-dimensional network.", "Spins are opposed in half of the Ce–Ce pairs at 4.12 Å and in all at 5.83 Å. The spins form alternating (100) layers, 4.1 Å apart.", "This is the lowest state found from 11 collinear starts. The list's distances and energies, per Ce, are from rougher runs with fewer k-points, on the structure to which parallel spins first relaxed. With the full k-points, and relaxed only where that promised a gain, this state lies 1.1 meV per Ce below parallel spins. Relaxing this order promised next to no gain, so its structure is the one to which the parallel start relaxed. The list leaves out further states, from +0.1 up. In the list, the states at −49 and 0 are metals.", "Parallel spins gain 289 meV per Ce on leaving the crystal's symmetry, under which the electrons share a degenerate level's orbitals equally. That comes from filling some of those orbitals rather than others, together with the distortion, and mostly from the filling if the atoms hardly move. The comparison of the orders allows for it.", "Spin–orbit coupling, which the search of orders leaves out, splits an f shell's levels by itself, so the real crystal may gain nothing by distorting.", "The list is from before parallel spins gained 289 meV per Ce, so its differences hold much of that gain, and aren't couplings of the spins."]}}